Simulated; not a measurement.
{"formula": "Sr2AlGeP", "space_group": "P2_1/m", "property": "doping limits", "method": {"name": "r²SCAN+rVV10 supercells of the charged native defects, at one k-point, corrected for their size, and set against HSE06's band edges", "program": "VASP 6.6.1, with our DFT code for the band edges and the permittivity, and pydefect 0.10.1 for the correction", "known_error": "Where two crystals' limits differed by 0.75 eV or more, the one with the lower value had reached the higher measured carrier density in 26 of 26 p-type pairs, mostly against three oxides, and 36 of 47 n-type ones, and in wide gaps the limits can be too hopeful by 0.7 eV or more."}, "notes": ["A limit is the Fermi level at which the first of these native defects costs nothing, and says nothing of whether a dopant dissolves or is shallow."], "caution": "The crystal's structure or ground state is in some doubt; see the notes after the results.", "structure": {"cell": {"a": 7.521, "b": 4.246, "c": 9.296, "beta": 107.16}, "sites": [["Sr", "2e", 0.176, 0.25, 0.4004], ["Sr", "2e", 0.2295, 0.25, 0.9625], ["Al", "2e", 0.5078, 0.25, 0.7311], ["Ge", "2e", 0.6812, 0.25, 0.3031], ["P", "2e", 0.8235, 0.25, 0.8238]], "relaxed_in": "r²SCAN+rVV10", "starting_structure": "a calculated one from the Alexandria database"}, "values": {"host_band_gap_eV": 0.68, "p_type_limit_above_valence_band_eV": -0.1, "n_type_limit_below_conduction_band_eV": -0.67, "growth_for_these_limits": "the best for each doping"}, "ground_state": {"method": "r²SCAN+rVV10", "program": "our DFT code", "energy_above_hull_meV_per_atom": 47, "magnetic_order": "none"}, "notes_on_the_results": {"notes": ["The limits are from vacancies of Sr, Al, Ge and P; interstitial Sr, Al, Ge and P; the antisites P on Ge, P on Sr, P on Al, Ge on Sr, Ge on Al, Sr on P, Sr on Ge, Al on Sr, Ge on P, Al on P and Al on Ge. Net charges are in brackets, with any spin. With its electrons paired, each is taken at its usual charges, or, if it has none, at growing charges of both signs, up to one that is too great for it, and beyond 4 only as far as its ions' full charges lead. Unpaired electrons are tried where one of those states has a level for them. A listed state needn't be the defect's stable one anywhere in the gap, and at a high charge may include carriers that the host traps beside it. The supercell has 50 atoms, and its images lie 10.9 Å apart. There, at one mean-value k-point, away from Γ, VASP relaxed 141 defect structures with PBEsol, and then, with r²SCAN+rVV10, each defect's best at each charge that it held. A relaxation stops, often at its first step in the second functional, once it is predicted to gain under 4 meV more in the first or 8 meV in the second, and that gain is counted. One that runs out of steps may have up to 50 meV left. The size correction (after Kumagai and Oba) uses a static permittivity of 17 to 22 by axis.", "Aligned by the mean electrostatic potential, HSE06's valence-band top lies 0.20 eV below r²SCAN+rVV10's, and its conduction-band bottom 0.09 eV above r²SCAN+rVV10's, whose gap is 0.40 eV with the supercell's settings. The chemical potentials are bounded by the crystal's competing phases, calculated in our DFT code with r²SCAN+rVV10 at 0 K. Any lower form of its own formula is ignored. These energies put the crystal 47 meV per atom above its competing phases of other formulas, so it is taken as level with them, which narrows the chemical potentials' range or fixes them.", "p-type limit: −0.10 eV, counted from the valence-band top into the gap, and so inside the band. Only with the Fermi level there would the P vacancy (+) cost nothing. By HSE06's edges that is too near the edge to tell whether p-type doping is hindered. This is with chemical potentials, counted from the elements at 0 K, of −0.89 eV for Sr, −0.23 eV for Al, −0.59 eV for Ge and −1.98 eV for P, in equilibrium with solid Sr₃Al₂Ge₄ from the Materials Project, solid Sr₃AlP₃ (structure by analogy), solid SrGe from the Materials Project and solid SrAlGe (structure by analogy). The limit depends on how stable solid Sr₃AlP₃ and solid SrAlGe really are, for which only a predicted structure was used.", "In that growth, with the Fermi level at the valence-band top, the formation energies, in the order in which the donors would pin it, are 0.10 eV for the P vacancy (+), 0.37 eV for the P vacancy (2+, spin 1/2), 0.26 eV for P on Ge (+), 0.83 eV for interstitial Al (3+), 1.39 eV for the P vacancy (3+), 0.54 eV for Ge on Al (+), 2.48 eV for the Ge vacancy (4+), 2.63 eV for Sr on Ge (4+), 2.07 eV for Sr on P (3+), 2.76 eV for Sr on P (4+, spin 1/2), 3.73 eV for Sr on P (5+), 1.57 eV for interstitial Sr (2+), 1.57 eV for the Ge vacancy (2+), 3.17 eV for interstitial Ge (4+), 2.54 eV for interstitial Ge (3+, spin 1/2), 1.89 eV for interstitial Ge (2+), 3.07 eV for Sr on Ge (3+, spin 1/2), 3.09 eV for interstitial P (3+), 2.12 eV for Sr on P (2+, spin 1/2), 2.12 eV for P on Al (2+), 3.02 eV for Sr on Ge (2+, spin 1), 1.67 eV for Al on Sr (+), 3.37 eV for interstitial P (2+, spin 1/2), 1.85 eV for the Ge vacancy (+, spin 1/2), 2.01 eV for P on Al (+, spin 1/2), 2.12 eV for interstitial Ge (+, spin 1/2), 2.63 eV for interstitial P (+), 2.77 eV for Sr on P (+), 3.41 eV for Sr on Ge (+, spin 1/2) and 4.38 eV for P on Sr (+). Where a defect costs more at a greater charge, by these energies it never takes that charge with the Fermi level in the gap. For Sr on Ge (6+) there is only a rough estimate from PBEsol, by which it would pin the Fermi level later. Around the P vacancy (+), its nearest Al (at first 2.27 Å away) moves about 0.25 Å inwards.", "n-type limit: −0.67 eV, counted from the conduction-band bottom into the gap, and so inside the band. Only with the Fermi level there would interstitial Ge (2−) cost nothing. This is with chemical potentials, counted from the elements at 0 K, of −0.85 eV for Sr, −0.23 eV for Al, −0.63 eV for Ge and −2.02 eV for P, in equilibrium with solid Sr₃Al₂Ge₂ from the Materials Project, solid Sr₃AlP₃ (structure by analogy), solid SrGe from the Materials Project and solid SrAlGe (structure by analogy). The limit depends on how stable solid SrAlGe really is, for which only a predicted structure was used.", "In that growth, with the Fermi level at the conduction-band bottom, the formation energies, in the order in which the acceptors would pin it, are 1.33 eV for interstitial Ge (2−), 0.70 eV for Ge on P (−), 2.29 eV for the Al vacancy (3−), 0.88 eV for Al on Ge (−), 2.12 eV for the Al vacancy (2−, spin 1/2), 2.52 eV for the Sr vacancy (2−), 1.29 eV for interstitial Ge (−, spin 1/2), 1.31 eV for interstitial P (−), 4.64 eV for P on Sr (3−), 1.71 eV for the Al vacancy (−), 4.79 eV for P on Sr (2−, spin 1/2) and 4.49 eV for P on Sr (−). Where a defect costs more at a greater charge, by these energies it never takes that charge with the Fermi level in the gap. Interstitial Ge (2−) has 1 Ge at 2.49 Å, 3 Al at 2.53 to 2.60 Å and 1 Sr at 2.95 Å.", "P on Sr (3+), P on Sr (2+), Ge on Sr (2+) and Ge on Sr (+) are left out, since each doesn't hold that charge here, and takes electrons from the valence band or from distant atoms. The P vacancy (3−), the P vacancy (−), the P vacancy (2−), the Ge vacancy (4−), the Ge vacancy (2−), the Ge vacancy (3−), the Ge vacancy (−), interstitial P (3−), interstitial P (2−), interstitial Ge (4−), interstitial Ge (3−), P on Sr (5−), P on Sr (4−), Ge on Sr (2−), Ge on Sr (−), Sr on P (−), Sr on Ge (2−), Sr on Ge (−), Al on P (2−) and Al on P (−) are left out, since each doesn't hold that charge here, and gives electrons to the conduction band or to distant atoms. Whether a defect holds a charge was tested only in PBEsol or r²SCAN, so a state that is left out might be held with the Fermi level between r²SCAN's band edge and HSE06's. Both limits lie beyond r²SCAN's own band edges, so such a state could pin the Fermi level sooner. A hole or an electron in a wide orbital that is made of a band's own states is taken to move with that band's edge from r²SCAN to HSE06. The formation energies above include that change, which is 0.39 eV for the P vacancy (3+), 0.09 eV for the Ge vacancy (+, spin 1/2), 0.09 eV for interstitial P (2+, spin 1/2), 0.39 eV for interstitial Ge (4+), 0.09 eV for interstitial Ge (+, spin 1/2), 0.20 eV for interstitial Ge (3+, spin 1/2), 0.18 eV for Sr on P (+), 0.18 eV for Sr on Ge (+, spin 1/2), 0.18 eV for the Al vacancy (3−) and 0.18 eV for the Al vacancy (2−, spin 1/2).", "The remaining notes are on the crystal's structure and ground state.", "In r²SCAN+rVV10, a gap as narrow as this crystal's is often half the real one, or less."]}, "run_times": {"this_property": ["Our DFT code, r²SCAN single point, 2 runs (10 atoms): 9 s (36 k-points) and 24 s (144 k-points) on 4 vCPUs (AMD EPYC).", "Our DFT code, r²SCAN single point with band energies (10 atoms, 84 k-points, bands at 142 k-points): 16 s on 16 vCPUs (AMD EPYC).", "Our DFT code, r²SCAN single point with band energies, 3 runs (10 atoms, 84 k-points): from 18 s to 19 s (both of those: bands at 30 k-points) on 4 vCPUs (AMD EPYC), summing to 55 s.", "Our DFT code, HSE06 single point with band energies (10 atoms, 48 k-points, bands at 4 k-points): 1.9 min on 16 vCPUs (Intel Xeon).", "Our DFT code, r²SCAN single point with band energies (10 atoms, 72 k-points, bands at 4 k-points): 12 s on 4 vCPUs (Intel Xeon).", "Our DFT code, r²SCAN DFPT Γ-point phonons, permittivity and Born charges with their ground state (10 atoms, 84 k-points, 360-point k-mesh for the density and further k-points of its own for the field's response): 4.4 min on 16 vCPUs (Intel Xeon).", "pydefect, finite-size charge corrections, 184 runs: 2 to 4 s each on 4 vCPUs, summing to 7.4 min.", "Its runs, timed or not, include those on the perfect crystal, and any on an element, but not those behind its hull of competing phases."]}}